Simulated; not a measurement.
{"formula": "TiAl", "space_group": "P4/mmm", "property": "the elastic constants, and the bulk, shear and Young's moduli", "method": {"name": "small strains, starting from the crystal as relaxed in vdW-DF3-opt2", "program": "VASP 6.6.1", "run_in": "vdW-DF3-opt2", "as_run": ["VASP strained the relaxed crystal, in vdW-DF3-opt2."], "in_general": "The cell is strained slightly along each independent direction, its atoms are relaxed, and the elastic constants are read from the stresses, in the ground state's own method and magnetic order. The moduli are Hill's means for a dense polycrystal at 0 K. They say how a perfect crystal gives at first, and nothing of when it yields or breaks. Our DFT code, VASP or ABINIT gives the forces and stresses, and our own scripts fit the constants to them. Outside our DFT code they also relax the atoms, and they correct VASP's stress for its cutoff."}, "notes": ["VASP strained the relaxed crystal, in vdW-DF3-opt2."], "structure": {"cell": {"a": 2.803, "c": 4.055}, "sites": [["Ti", "1a", 0, 0, 0], ["Al", "1d", 0.5, 0.5, 0.5]], "relaxed_in": "vdW-DF3-opt2", "starting_structure": "a calculated one from the Materials Project"}, "values": {"bulk_modulus_in_GPa": 118, "shear_modulus_in_GPa": 70, "Young's_modulus_in_GPa": 176}, "notes_on_the_results": {"notes": ["Elastic constants in GPa (atoms relaxed under strains of about 2%, x along a and y in the plane of a and b): C₁₁ = 207, C₁₂ = 61.6, C₁₃ = 88.8, C₃₃ = 174, C₄₄ = 115, C₆₆ = 40.8.", "A polycrystal, by Hill's mean: bulk modulus 118 GPa, shear modulus 70.4 GPa, Young's modulus 176 GPa, Poisson's ratio 0.25."]}, "run_times": {"this_calculation": ["The learned potential PET-OMat, finite-difference Hessian to precondition DFT's relaxation, 4 runs (2 atoms): 1 s each on 4 vCPUs (AMD EPYC), summing to 4 s.", "VASP, vdW-DF3-opt2 relaxation in a fixed cell for the elastic constants, 4 runs (2 atoms, 16,820 k-points, 1 step): 1.9 to 9.9 min each on 16 vCPUs, summing to 20 min.", "Together these used 5.4 vCPU-hours."]}}